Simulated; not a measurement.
{"formula": "C12H12BrNO5", "space_group": "P2_1", "property": "band gap", "method": {"name": "HSE06, without phonons or spin–orbit coupling, but for the values that name the coupling", "program": "dft", "known_error": ""}, "notes": ["HSE06's band edges were sought on its k-mesh, at points where the ground state's bands lie at or near their edges, and where its own levels pointed to a narrower gap. So a place that symmetry doesn't fix is usually taken from those bands, and is only rough.", "Coordinates of k are in the reciprocal axes of the conventional cell."], "values": {"band_gap_eV": 3.21, "gap_type": "direct", "valence_top_at": "near k = (0, 0.42, 0.05)", "conduction_bottom_at": "near k = (0, 0.42, 0.05)", "least_direct_gap_eV": 3.21, "band_gap_with_spin_orbit_eV": 3.2}, "structure": {"cell": {"a": 11.19, "b": 5.263, "c": 11.081, "beta": 108.09}, "sites": [["C", "2a", 0.0217, -0.0173, 0.179], ["C", "2a", 0.0737, 0.2087, 0.2366], ["C", "2a", 0.0776, 0.8449, 0.1038], ["C", "2a", 0.1338, 0.8543, 0.5393], ["C", "2a", 0.1852, 0.2938, 0.2208], ["C", "2a", 0.1877, 0.9338, 0.087], ["C", "2a", 0.2288, 0.7208, 0.4903], ["C", "2a", 0.245, 0.1571, 0.1473], ["C", "2a", 0.3616, 0.2322, 0.127], ["C", "2a", 0.4052, 0.9809, 0.5798], ["C", "2a", 0.4538, 0.3813, 0.1996], ["C", "2a", 0.4637, 0.5, 0.3252], ["H", "2a", 0.0272, 0.3189, 0.2914], ["H", "2a", 0.0343, 0.6719, 0.0581], ["H", "2a", 0.0393, 0.8131, 0.4763], ["H", "2a", 0.1413, 0.7875, 0.6345], ["H", "2a", 0.1479, 0.0592, 0.5422], ["H", "2a", 0.216, 0.5156, 0.4855], ["H", "2a", 0.2233, 0.4736, 0.2624], ["H", "2a", 0.2291, 0.7947, 0.3984], ["H", "2a", 0.2319, 0.8288, 0.028], ["H", "2a", 0.3778, 0.1528, 0.043], ["H", "2a", 0.4043, 0.3875, 0.3673], ["H", "2a", 0.4974, 0.8595, 0.3474], ["O", "2a", 0.3558, 0.7515, 0.578], ["O", "2a", 0.3565, 0.1567, 0.5118], ["O", "2a", 0.3691, 0.1051, 0.7928], ["O", "2a", 0.4227, 0.755, 0.3157], ["O", "2a", 0.4292, 0.8175, 0.9392], ["N", "2a", 0.4418, 0.9356, 0.8486], ["Br", "2a", 0.1314, 0.3596, 0.8037]], "relaxed_in": "r²SCAN+rVV10", "starting_structure": "a measured one from the Crystallography Open Database"}, "ground_state": {"method": "r²SCAN+rVV10", "program": "dft", "energy_above_hull_meV_per_atom": 368, "band_gap_eV": 2.45, "magnetic_order": "none"}, "notes_on_the_results": {"notes": ["The valence bands are as high at the zone-boundary point k = (0, 0.5, 0), to within 0.01 eV.", "The conduction bands are as low at a point near k = (0, 0.4, 0.5), to within 0.01 eV.", "The gap with spin–orbit coupling is HSE06's, less the 0.01 eV that the coupling takes from the gap in r²SCAN on this structure.", "The remaining notes are on the crystal's structure and ground state.", "Its volume ends 6% smaller than in the measured structure from which it began. The calculation leaves out thermal and zero-point expansion."]}, "run_times": {"this_property": ["HSE06 single point with band energies (62 atoms, 20 k-points, bands at 6 k-points): 51 s on 32 vCPUs (Intel Xeon).", "r²SCAN single point, 2 runs (62 atoms): 13 s (16 k-points) and 27 s (72 k-points) on 16 vCPUs (Intel Xeon).", "r²SCAN single point with band energies, 3 runs (62 atoms, 16 k-points): from 18 s (bands at 30 k-points) to 43 s (bands at 61 k-points) on 16 vCPUs (Intel Xeon), summing to 90 s.", "r²SCAN+SOC single point with band energies (62 atoms, 16 k-points, with a search for the band edges over many further k-points): 2.3 min on 16 vCPUs (Intel Xeon).", "Together these used 99 vCPU-minutes.", "Of these, the runs added for a study of the band edges with spin–orbit coupling (methods run: r²SCAN, r²SCAN+SOC) used 72 vCPU-minutes.", "A calculation may also rest on runs that weren't added for it."]}}